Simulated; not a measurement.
{"formula": "Ca3GeS4", "space_group": "Pmm2", "property": "electric field gradients and quadrupole couplings", "method": {"name": "r²SCAN", "program": "dft", "known_error": "In our tests on 74 crystals, 83 quadrupole couplings of various elements lay typically 10% from the measured ones, and within 25% four times in five, though small ones can be far off."}, "notes": ["The gradients are for atoms at rest. Vzz is the tensor's principal value of largest size. A coupling is the size of eQVzz/h, for the isotope's tabulated quadrupole moment Q (Stone, IAEA, INDC(NDS)-0833, 2021). A site's number counts its element's sites in the structure's order.", "The remaining notes are on the crystal's structure and ground state.", "The gap in r²SCAN is typically 20 to 30% too narrow, by our tests."], "caution": "Some of these results are doubtful; see the notes after them.", "values": {"sites": {"Ca1": {"Vzz_1e21_V_per_m2": 0.66, "asymmetry": 0.41, "isotope": "43Ca", "quadrupole_coupling_size_MHz": 0.653, "highest_NQR_line_MHz": 0.138}, "Ca2": {"Vzz_1e21_V_per_m2": 0.51, "asymmetry": 0.89, "isotope": "43Ca", "quadrupole_coupling_size_MHz": 0.505, "highest_NQR_line_MHz": 0.099}, "Ge": {"Vzz_1e21_V_per_m2": 6.01, "asymmetry": 0.27, "isotope": "73Ge", "quadrupole_coupling_size_MHz": 28.5, "highest_NQR_line_MHz": 4.72}, "S1": {"Vzz_1e21_V_per_m2": -0.43, "asymmetry": 0.49, "Vzz_axis": "along a", "isotope": "33S", "quadrupole_coupling_size_MHz": 0.721, "highest_NQR_line_MHz": 0.375}, "S2": {"Vzz_1e21_V_per_m2": -9.5, "asymmetry": 0.63, "Vzz_axis": "along b (towards a neighbouring Ca)", "isotope": "33S", "quadrupole_coupling_size_MHz": 15.9, "highest_NQR_line_MHz": 8.48}, "S3": {"Vzz_1e21_V_per_m2": 4.04, "asymmetry": 0.2, "Vzz_axis": "along b (along its bonds to Ca and Ge)", "isotope": "33S", "quadrupole_coupling_size_MHz": 6.78, "highest_NQR_line_MHz": 3.41}}}, "structure": {"cell": {"a": 3.962, "b": 11.329, "c": 4.04}, "sites": [["Ca", "1a", 0, 0, 0], ["Ca", "2h", 0.5, 0.2525, 0.4954], ["Ge", "1b", 0, 0.5, 0.0275], ["S", "1c", 0.5, 0, 0.4998], ["S", "1d", 0.5, 0.5, 0.415], ["S", "2g", 0, 0.2529, 0.9978]], "relaxed_in": "r²SCAN", "starting_structure": "a calculated one from the Open Quantum Materials Database"}, "ground_state": {"method": "r²SCAN", "program": "dft", "energy_above_hull_meV_per_atom": 61, "magnetic_order": "none"}, "notes_on_the_results": {"notes": ["By Löwdin's projections, S1's p orbital along the axis of Vzz holds 1.66 electrons, and the two across it 1.66 each on average; S2's p orbital along the axis of Vzz holds 1.73 electrons, and the two across it 1.45 each on average; S3's p orbital along the axis of Vzz holds 1.56 electrons, and the two across it 1.68 each on average. These counts move charge from anions to cations, so they compare only between sites with like neighbours, and to about 0.03 electron. In our tests such counts followed large changes of a gradient, but not always those of about 10%.", "Where the asymmetry is near 1, Vzz's sign and axis say little."]}, "run_times": {"this_property": ["r²SCAN single point with electric field gradients (8 atoms, 200 k-points): 13 s on 4 vCPUs (AMD EPYC).", "r²SCAN single point (8 atoms, 200 k-points): 17 s on 4 vCPUs (AMD EPYC).", "Together these used 2.0 vCPU-minutes."]}}